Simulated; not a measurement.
{"formula": "TaFe4Cu", "space_group": "F-43m", "property": "electric field gradients and quadrupole couplings", "method": {"name": "r²SCAN", "program": "dft", "known_error": "In our tests on 74 crystals, none a known magnet or with a U, 83 quadrupole couplings lay typically 10% from the measured ones, but small ones can be far off, and in four salts with nearly degenerate d orbitals Fe's Mössbauer splittings were mostly 1.6 to 3 times too large."}, "notes": ["The gradients are for atoms at rest. Vzz is the tensor's principal value of largest size.", "Spin–orbit coupling is left out, which can move the gradients at and beside Ta. In our tests it moved some heavy elements' by next to nothing, and Bi's in Bi₂Se₃ by over half.", "The gradients are those of the magnetic state, whose order, uneven filling of the orbitals or slight distortion can give a site a gradient or an asymmetry that the structure's symmetry forbids. Where it makes a site's atoms differ, the largest is given.", "The remaining notes are on the crystal's structure and ground state.", "r²SCAN puts the magnetic metals Cr, Fe and Co too low in energy beside many of their compounds, so one that has been made can seem unstable, most of all where that element is among its competing phases.", "The magnetic orders were compared without spin–orbit coupling, which is strong on Ta, and can change which is lowest.", "r²SCAN can give a metal moments that are too large, or that the real one lacks, and can choose the wrong order."], "values": {"sites": {"Ta": {"Vzz_1e21_V_per_m2": 0.0}, "Fe": {"Vzz_1e21_V_per_m2": -6.91, "asymmetry": 0.0, "Vzz_axis": "along ⟨111⟩"}, "Cu": {"Vzz_1e21_V_per_m2": 0.0}}}, "structure": {"cell": {"a": 6.699}, "sites": [["Ta", "4a", 0, 0, 0], ["Fe", "16e", 0.6248, 0.6248, 0.6248], ["Cu", "4c", 0.25, 0.25, 0.25]], "relaxed_in": "r²SCAN", "starting_structure": "a calculated one from the Alexandria database"}, "ground_state": {"method": "r²SCAN", "program": "dft", "energy_above_hull_meV_per_atom": 128, "magnetic_order": "ferrimagnetic"}, "notes_on_the_results": {"notes": ["Among the atoms of Fe, Vzz lies along 4 different directions.", "By Löwdin's projections, Fe's d orbitals hold 6.83 electrons, and dxy + dx²−y² − (dxz + dyz)/2 − dz² is −0.13, with z along the axis of Vzz. These counts move charge from anions to cations, so they compare only between sites with like neighbours, and to about 0.03 electron. A positive imbalance makes Vzz more positive, but uneven p orbitals, which aren't counted, often outweigh it."]}, "run_times": {"this_property": ["r²SCAN single point with electric field gradients, 2 runs (6 atoms, spin-polarised): 1.8 min (14×14×14 k-mesh) and 2.7 min (17×17×17 k-mesh) on 4 vCPUs (AMD EPYC).", "r²SCAN single point (6 atoms, 11×11×11 k-mesh, spin-polarised): 75 s on 4 vCPUs (AMD EPYC).", "Together these used 23 vCPU-minutes."]}}